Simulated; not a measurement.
{"material": "amorphous In₇₇Sn₁₇Ga₆ oxide", "family": "amorphous oxide semiconductors", "design": {"base": "In", "second": "Sn", "second_percent": 17, "third": "Ga", "third_percent": 6, "fourth": null, "fourth_percent": 0}, "nominal_atomic_percent": {"Ga": 2.32, "In": 29.79, "O": 61.32, "Sn": 6.58}, "method": "One cell of this glass, which learned potentials quenched from the melt and DFT then relaxed. One cell's values scatter about the glass's. Springs kept the hot anions from pairing. So fast a quench leaves more disorder than a real glass has, and the composition may really crystallise or unmix. VASP then calculated the cells in r²SCAN+rVV10 at one k-point, without spin. A cell counts as relaxed if no force is over 0.15 eV/Å. A learned potential proposes how the ions follow a strain or a field, and directions in which it slides are pinned. That can leave one cell's modulus a fifth too high. The moduli are Voigt's averages, an upper bound. Neighbours are counted within 1.32 times the cation's usual distance to its three nearest anions, and their means are over the cations. The mean bond length averages each kind of bond's median. The formation energy is from the elements' crystals and molecules, whose runs had their own cutoff and k-meshes, with no correction. The electrons' responses are plain r²SCAN's. The spectrum is of independent electrons on a finer mesh, with the empty bands raised by HSE06's shift. Tauc's line is fitted where α is 30,000 to 200,000 per cm, and no gap is given where it ends well below the cells' lowest transitions. The index is at 633 nm, from ε∞ in a finite field, with that spectrum's dispersion.", "check_against_measurements": {"summary": "Against measurements on dense films and bulk glasses of oxides and oxynitrides, this method's mean error, and its root-mean-square error in a change, were: density 1% low and 5% (45 cases); Young's modulus 18% low and 21% (29 cases); index 1% high and 3% (34 cases); dielectric constant κ 3% low and 37% (76 cases); Tauc gap 13% low and 23% (31 cases, and 1 with no value). Over amorphous materials of all sorts, they were 1% high and 2% for 50 bond lengths, and 1% high and 13% for 53 coordination numbers. No formation energy or thermal conductivity was compared.", "properties": {"density": {"bar": "met", "least_change_taken_as_resolved": "12%"}, "Young's modulus": {"bar": "missed, with an error in a change of 21% (23% among films), against a bar of 11% and 64% for predicting no change", "least_change_taken_as_resolved": "26%"}, "refractive index": {"bar": "missed, with an error in a change of 4.1% among films, against a bar of 3.5% and 19% for predicting no change", "least_change_taken_as_resolved": "7%"}, "dielectric constant κ": {"bar": "missed, with an error in a change of 37% (45% among films), against a bar of 15% and 90% for predicting no change", "least_change_taken_as_resolved": "57%"}, "mean bond length": {"bar": "missed, with an error in a change of 2.7% among films, against a bar of 2% and 22% for predicting no change", "least_change_taken_as_resolved": "4%"}, "mean coordination number": {"bar": "missed, with an error in a change of 13% (15% among films), against a bar of 10% and 69% for predicting no change", "least_change_taken_as_resolved": "17%"}}}, "atoms_in_the_cell": {"Ga": 2, "In": 30, "O": 62, "Sn": 7}, "density_g_per_cm3": 7.022, "youngs_modulus_gpa": 120.927, "mean_coordination": 5.949, "mean_bond_length_angstrom": 2.156, "formation_energy_ev_per_atom": -1.831, "bulk_modulus_gpa": 118.697, "shear_modulus_gpa": 45.455, "failures": [], "structure_from_the_learned_potential": {"cubic_cell_side_angstrom": 10.871, "positions_angstrom": {"Ga": [[8.835, 7.577, 4.605], [10.622, 0.027, 7.221]], "In": [[1.311, 5.24, 10.641], [0.596, 5.841, 2.929], [1.764, 2.998, 8.123], [8.472, 10.509, 9.727], [8.879, 5.657, 0.03], [0.67, 7.475, 8.218], [7.484, 2.462, 0.29], [1.804, 0.153, 2.513], [3.063, 0.588, 5.717], [5.32, 0.349, 8.532], [5.322, 5.032, 1.502], [5.573, 5.931, 4.797], [9.133, 10.58, 2.322], [5.507, 10.554, 1.142], [9.653, 2.62, 8.765], [2.953, 3.434, 3.786], [1.099, 8.866, 5.06], [10.685, 2.598, 0.987], [4.104, 8.284, 7.208], [5.984, 1.937, 3.374], [6.105, 9.716, 5.1], [9.921, 4.69, 6.069], [1.951, 0.142, 9.927], [6.147, 7.791, 9.705], [10.849, 2.156, 4.632], [8.289, 4.643, 3.227], [8.095, 1.658, 6.142], [2.106, 5.761, 5.806], [7.274, 4.944, 7.979], [3.678, 8.228, 3.277]], "O": [[10.65, 6.736, 10.03], [8.885, 3.794, 1.422], [2.749, 9.932, 4.117], [9.768, 5.873, 4.226], [7.349, 6.553, 3.906], [9.013, 3.2, 4.61], [1.868, 7.17, 4.006], [4.671, 10.249, 6.667], [1.804, 1.429, 0.789], [6.957, 0.685, 4.69], [0.831, 4.304, 1.544], [6.216, 4.471, 6.096], [10.092, 9.107, 8.205], [9.423, 9.559, 0.418], [7.89, 6.76, 9.201], [9.86, 0.54, 5.555], [0.426, 9.429, 2.379], [8.21, 4.018, 9.745], [2.177, 7.76, 6.731], [4.779, 7.882, 5.227], [2.452, 6.56, 9.287], [0.352, 3.581, 9.721], [4.263, 8.981, 9.293], [3.42, 1.797, 7.454], [8.489, 6.212, 6.713], [3.187, 4.474, 7.285], [1.106, 4.307, 4.421], [0.529, 5.654, 7.185], [9.327, 1.509, 10.627], [6.247, 1.7, 7.26], [3.54, 9.309, 1.317], [5.246, 6.693, 7.993], [5.007, 6.757, 2.658], [0.705, 1.041, 8.629], [1.428, 9.032, 10.164], [4.412, 2.247, 4.926], [7.155, 9.295, 8.505], [7.624, 8.573, 5.798], [8.577, 3.452, 7.202], [5.49, 3.953, 8.625], [1.941, 1.597, 4.108], [8.437, 8.78, 3.12], [5.652, 9.369, 3.076], [1.801, 6.995, 1.083], [1.4, 10.394, 6.485], [3.897, 0.849, 10.094], [4.641, 6.407, 10.698], [10.539, 1.236, 2.626], [7.313, 0.927, 1.92], [4.381, 1.209, 2.078], [0.268, 2.889, 6.69], [3.72, 5.107, 4.708], [10.193, 8.164, 5.706], [6.591, 0.571, 10.219], [3.504, 3.938, 1.885], [2.965, 3.85, 9.995], [6.278, 3.994, 3.181], [8.977, 0.731, 7.991], [9.94, 6.712, 1.652], [7.186, 6.097, 1.201], [6.535, 8.818, 0.589], [5.593, 3.26, 0.401]], "Sn": [[0.039, 8.219, 0.743], [4.888, 3.128, 6.778], [4.081, 5.3, 8.97], [3.155, 7.957, 10.737], [3.73, 2.46, 0.519], [6.833, 7.787, 2.3], [8.481, 8.053, 7.511]]}}, "structure_relaxed_by_dft": {"cubic_cell_side_angstrom": 10.854, "positions_angstrom": {"Ga": [[8.823, 7.565, 4.6], [10.608, 0.032, 7.208]], "In": [[1.318, 5.226, 10.647], [0.592, 5.833, 2.936], [1.752, 3.002, 8.107], [8.469, 10.482, 9.707], [8.874, 5.645, 0.024], [0.668, 7.464, 8.219], [7.47, 2.455, 0.288], [1.88, 0.14, 2.484], [3.065, 0.592, 5.706], [5.339, 0.328, 8.515], [5.315, 5.026, 1.487], [5.564, 5.909, 4.782], [9.111, 10.586, 2.34], [5.497, 10.548, 1.131], [9.628, 2.614, 8.758], [2.942, 3.43, 3.769], [1.091, 8.87, 5.049], [10.675, 2.585, 0.979], [4.093, 8.272, 7.194], [5.97, 1.939, 3.377], [6.085, 9.701, 5.086], [9.912, 4.68, 6.058], [1.972, 0.132, 9.882], [6.145, 7.771, 9.692], [10.835, 2.149, 4.604], [8.278, 4.63, 3.221], [8.086, 1.658, 6.122], [2.104, 5.759, 5.803], [7.261, 4.934, 7.959], [3.669, 8.2, 3.279]], "O": [[10.636, 6.721, 10.035], [8.871, 3.79, 1.414], [2.774, 9.915, 4.125], [9.753, 5.86, 4.225], [7.333, 6.545, 3.89], [8.982, 3.174, 4.592], [1.856, 7.163, 4.009], [4.661, 10.235, 6.66], [1.802, 1.425, 0.765], [6.942, 0.683, 4.685], [0.826, 4.29, 1.564], [6.205, 4.453, 6.085], [10.068, 9.1, 8.208], [9.413, 9.554, 0.433], [7.898, 6.761, 9.183], [9.857, 0.516, 5.52], [0.455, 9.426, 2.389], [8.179, 4.011, 9.728], [2.165, 7.751, 6.726], [4.774, 7.858, 5.223], [2.446, 6.552, 9.277], [0.342, 3.582, 9.721], [4.246, 8.971, 9.283], [3.403, 1.794, 7.451], [8.465, 6.202, 6.687], [3.182, 4.477, 7.271], [1.095, 4.293, 4.427], [0.525, 5.64, 7.192], [9.31, 1.493, 10.611], [6.246, 1.703, 7.255], [3.521, 9.319, 1.316], [5.247, 6.683, 7.978], [4.998, 6.75, 2.638], [0.695, 1.048, 8.625], [1.417, 9.014, 10.15], [4.404, 2.243, 4.923], [7.124, 9.287, 8.481], [7.618, 8.579, 5.786], [8.567, 3.451, 7.187], [5.48, 3.948, 8.617], [1.943, 1.585, 4.085], [8.436, 8.769, 3.109], [5.644, 9.359, 3.06], [1.81, 6.986, 1.105], [1.419, 10.374, 6.495], [3.915, 0.839, 10.079], [4.632, 6.401, 10.681], [10.518, 1.245, 2.617], [7.283, 0.933, 1.92], [4.339, 1.201, 2.089], [0.263, 2.868, 6.67], [3.708, 5.1, 4.691], [10.185, 8.142, 5.719], [6.592, 0.567, 10.203], [3.491, 3.943, 1.868], [2.957, 3.841, 9.975], [6.258, 3.998, 3.175], [8.949, 0.727, 7.965], [9.913, 6.708, 1.671], [7.171, 6.101, 1.169], [6.524, 8.811, 0.58], [5.578, 3.243, 0.403]], "Sn": [[0.037, 8.213, 0.766], [4.877, 3.117, 6.775], [4.073, 5.294, 8.954], [3.145, 7.949, 10.726], [3.715, 2.453, 0.512], [6.825, 7.782, 2.29], [8.466, 8.041, 7.495]]}}, "run_times": ["melt and quench on the learned potential PET-MAD-S 1.6 (with VASP's single points, to correct its pressure), 6 runs (98 to 103 atoms): 3,387 to 6,284 s each on 16 vCPUs (AMD EPYC, Intel Xeon).", "r²SCAN+rVV10 relaxation in VASP, 6 runs (98 to 103 atoms): 788 to 6,533 s each on 16 vCPUs (AMD EPYC, Intel Xeon).", "r²SCAN response to a field in VASP, 4 runs (98 to 101 atoms): 2,077 to 3,343 s each on 16 vCPUs (AMD EPYC, Intel Xeon).", "r²SCAN+rVV10 force constants in VASP, 4 runs (98 to 101 atoms): 1,588 to 1,955 s each on 16 vCPUs (AMD EPYC, Intel Xeon).", "r²SCAN+rVV10 elastic constants in VASP, 6 runs (98 to 103 atoms): 2,920 to 4,259 s each on 16 vCPUs (AMD EPYC).", "HSE06 levels in VASP, 4 runs (98 to 101 atoms): 399 to 602 s each on 16 vCPUs (AMD EPYC).", "r²SCAN optical spectrum in VASP, 4 runs (98 to 101 atoms): 1,588 to 2,655 s each on 16 vCPUs (AMD EPYC)."]}